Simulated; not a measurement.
{"property": "capture of carriers at a defect's level", "host": "monoclinic HfO₂", "formula": "HfO2", "space_group": "P2_1/c", "defect": "Ba on a site of Hf next to Sr on a site of Hf", "symbol": "Ba_Hf–Sr_Hf", "level": "(0/-1)", "series": ["Capture at the levels of Ba_Hf–Sr_Hf in monoclinic HfO₂", "Capture at the (0/-1) level of Ba_Hf in monoclinic HfO₂, alone and with a neighbouring defect", "Capture at the (0/-1) level of Sr_Hf in monoclinic HfO₂, alone and with a neighbouring defect"], "method": "Every value is calculated by DFT, and not measured, in our plane-wave PAW DFT code. Each is under its method's name: the screened hybrid HSE06; DD-r²SCAN, which is r²SCAN with a share of 1/ε∞ = 0.22 of unscreened exact exchange; the middle-range hybrid HISS; or plain r²SCAN, whose gap is too narrow. The cell has 144 sites, on r²SCAN's lattice, with one mean-value k-point and smooth cutoffs centred on 510 eV (HSE06 and HISS) and 540 eV (DD-r²SCAN and r²SCAN). Each charge's start came from a search of many sites, shapes and spins in r²SCAN and HSE06, on an earlier build. HSE06 relaxed those starts. To find two states that a downhill path joins, one charge's structure is then given the other charge and relaxed. Each method relaxed both states at those spins, and followed each along the line through the minima, with closed shells kept unpolarised. Lower electronic states were searched for at both minima's structures, and not at the other points. The points take a looser SCF tolerance than the default, which moved a test's energy by under 0.2 meV. Where the carrier leaves its orbital on the defect, the difference of the two curves is extended as a straight line. Levels have Kumagai and Oba's correction (Phys. Rev. B 89, 195205), and count from that method's own band edges. The ions beyond the cell are added, as a second vibration that a point charge displaces, to the relaxation energies, Huang–Rhys factors, light, barriers and cross-sections. Cross-sections follow Alkauskas, Yan and Van de Walle (Phys. Rev. B 90, 075202), on each method's anharmonic curves. All take HSE06's electron–phonon coupling with the bands within 26 meV of the edge, uncorrected for the cell's charge, and a point charge's Sommerfeld factor at HSE06's harmonic mean mass. That analysis is by our own code. There is no spin–orbit coupling, dispersion term, vibrational entropy or narrowing of the gap by vibrations.", "lab_check": {"result": "This kind missed most of the marks that were set before it was compared with measurements. Only its levels passed. The figures are HSE06's, mostly for Si, Ge and GaN, and no gate oxide or silicon nitride was checked.", "levels": "Passed in HSE06 and DD-r²SCAN, and missed in the other two. 55 of 57 were found, and missed by 0.13 eV on average (10% of the gap), and by up to 0.67. DD-r²SCAN's missed by 0.13, HISS's by 0.18 and r²SCAN's by 0.28. Differences within a host missed by 0.14 eV, which is 90% of their mean size, though those over 0.2 eV had the right sign in 93% of pairs. The only three in oxides (Ga₂O₃ and ZnO) were all about 0.4 eV too shallow (34 to 71% of their depth). HSE06's gaps of GaN and AlN are 8% too narrow, and the other hybrids' 5 to 16% too wide. Oxides' gaps may be further off.", "relaxation_energies": "Missed. 20 were too large by 0.17 eV on average (53% of the measured mean), as an offset and not a factor, and the other hybrids' were larger still. In GaN about 0.07 eV of that comes from how the measured ones are defined. Changes within a host were good to 28%, and those over 0.1 eV had the right sign in 96% of pairs. Ten phonon energies were 37% too low, largely as they leave out the ions beyond the cell.", "light": "Missed. All 16 energies were too low, by 0.45 eV on average (17%; DD-r²SCAN's missed by 12% and HISS's by 11%) and by up to 1.3 in ZnO, though changes over 0.2 eV within a host all had the right sign. Ten widths in GaN were within 11% on average, but their order was unreliable.", "cross_sections": "Missed badly. 30 of 44 got a value. The 16 that release under three times their relaxation energy were off by a median factor of 10, and by up to 10⁵. The other 14 were off by a median factor of about 6,000, and by up to 10¹⁰ or more, nearly all too low, as were all 7 at attractive centres.", "barriers": "Missed. The cross-sections' own had a value for only 11, which missed by 0.02 eV on average, or as much as their size. Of the 16 classical barriers on the curves, 8 were under 0.1 eV, and the rest were 0.12 to 2.3 eV. So a high barrier or a small cross-section here doesn't show that the real capture is slow."}, "known_error": "A random sample, of 69 levels of 25 defects, was repeated in HSE06 in a cell about twice as large, at one k-point. In gaps over 2 eV the levels moved by 0.3% of the gap on average, the relaxation energies by 1.5% of their mean and the barriers by 5% of theirs. In narrower gaps those were 1.3%, 7% and 27%, the last mostly in a few cases. Cross-sections typically moved under twofold, but at worst by over 10⁵ (in Ge). By the later, fuller set of those repeats, about one in nine distances between the minima, and one in seven Huang–Rhys factors, moved by 10% or more. Searching 26 crossings in all coordinates changed their barriers by about 20% of their mean, and lowered 5 by over 0.1 eV. In a small cell, VASP's HSE06 repeated 172 sums of the two relaxation energies to 0.3% of their mean in the wider gaps, and to 0.5% in the narrower. In one more it ended in another electronic state, and was 55% higher. A barrier that rests on an extended curve is rough. Searching 61 defects again, with three times the random moves, found a lower state at 7 of their 183 stable charges (4%).", "definitions": "Q is the mass-weighted distance along the straight line from the higher charge's minimum (x = 0) to the lower's (x = 1). A charge's relaxation energy is its energy at the other's structure above its own minimum. Its phonon energy is from the cell's curvature along Q about that minimum, and its Huang–Rhys factor counts the phonons in its relaxation. A barrier on the curves is the least classical energy at which the two states meet, with the carrier at its band's edge. Tunnelling or a crossing off the line can make a real activation energy far lower, and a repulsive centre's field adds to it. Marcus's is (released − λ)²/4λ, for the mean relaxation energy λ, where the two are within twofold. A capture is inverted if it releases more than the final charge's relaxation energy. Light's energies are vertical ones, between the level and that band's edge. They're given where they lie in the gap and both charges keep the carrier on the defect, and don't show that it glows. A width is at half height, for a Gaussian. It takes one vibration along the line for all those in the cell, and so is narrower than they would give wherever soft and stiff ones both take part. A cross-section is for direct capture by many phonons alone, into one final structure, and is the coefficient over √(3kT/m), with the density-of-states mass. It leaves out capture through excited or hydrogen-like states, other vibrations, Auger capture and light, so a real one can be far larger. The carrier is taken to be in its band, though many oxides trap holes by themselves. A host's atom between the sites, with an empty site beside it, has sometimes just swung aside by about 1 Å, with its bonds whole. A small v is a vacancy.", "notes_with_values_in_HSE06_unless_they_name_another_method": ["In this host HSE06 traps a hole with no defect, about 0.11 eV from its band's edge. So a defect binds one only by as much as its level is deeper than that.", "Some of these results are doubtful; see the notes after them."], "band_gap_eV": {"HSE06": 5.72, "DD-r²SCAN": 6.58, "HISS": 6.58, "r²SCAN": 4.59}, "level_above_valence_band_eV": {"HSE06": 2.02, "DD-r²SCAN": 2.32, "HISS": 2.63, "r²SCAN": 1.03}, "distance_between_the_minima_u½Å": {"HSE06": 7.24, "DD-r²SCAN": 7.28, "HISS": 7.4, "r²SCAN": 7.44}, "longest_move_of_an_atom_Å": {"HSE06": 0.85, "DD-r²SCAN": 0.86, "HISS": 0.88, "r²SCAN": 0.86}, "part_of_each_relaxation_energy_from_ions_beyond_the_cell_eV": 0.28, "states": [{"charge": 0, "net_spin_μB": 0, "structure_in_HSE06": "One O lies between the sites, with 1 O at 1.44 Å, 2 Hf at 2.04 to 2.68 Å, 1 Sr at 2.37 Å and 1 Ba at 2.70 Å. One Ba lies 0.58 Å from a 7-fold site of Hf, with 9 O at 2.33 to 3.36 Å. One Sr lies 0.58 Å from a 7-fold site of Hf, with 8 O at 2.20 to 2.81 Å. One O lies between the sites, with 1 O at 1.45 Å, 2 Hf at 2.08 to 2.86 Å and 1 Sr at 2.50 Å. A 3-fold site of O is empty, 3.18 Å from the O, 2.20 Å from the Ba and 1.71 Å from the Sr. A 3-fold site of O is empty, 1.25 Å from the O, 1.49 Å from the Ba and 2.49 Å from the Sr. The two empty sites are 2.57 Å apart.", "relaxation_is_a_rough_one_from_an_extended_curve_in": "r²SCAN", "relaxation_energy_eV": {"HSE06": 2.69, "DD-r²SCAN": 2.85, "HISS": 3.4, "r²SCAN": 1.75}, "phonon_energy_meV": {"HSE06": 29, "DD-r²SCAN": 29, "HISS": 31, "r²SCAN": 27}, "Huang_Rhys_factor": {"HSE06": 87.0, "DD-r²SCAN": 92.0, "HISS": 110.0, "r²SCAN": 58.0}}, {"charge": -1, "net_spin_μB": 1, "structure_in_HSE06": "One O lies between the sites, with 2 Hf at 2.03 to 2.48 Å, 4 O at 2.08 to 2.63 Å, 1 Sr at 2.39 Å and 1 Ba at 2.48 Å. One Ba lies 0.35 Å from a 7-fold site of Hf, with 7 O at 2.35 to 3.02 Å. One Sr lies on a 7-fold site of Hf, with 7 O at 2.24 to 2.60 Å. One O lies between the sites, with 1 O at 1.44 Å, 1 Hf at 2.07 Å, 1 Sr at 2.57 Å and 1 Ba at 3.02 Å. A 3-fold site of O is empty, 3.07 Å from the O, 2.12 Å from the Ba and 1.91 Å from the Sr. A 3-fold site of O is empty, 1.03 Å from the O, 1.71 Å from the Ba and 2.31 Å from the Sr. The two empty sites are 2.57 Å apart.", "relaxation_energy_eV": {"HSE06": 3.93, "DD-r²SCAN": 4.17, "HISS": 4.21, "r²SCAN": 3.64}, "phonon_energy_meV": {"HSE06": 24, "DD-r²SCAN": 24, "HISS": 24, "r²SCAN": 22}, "Huang_Rhys_factor": {"HSE06": 160.0, "DD-r²SCAN": 170.0, "HISS": 170.0, "r²SCAN": 160.0}}], "electron_capture": {"reaction": "Ba_Hf–Sr_Hf(0) + e⁻ → Ba_Hf–Sr_Hf(-1)", "centre": "neutral", "energy_released_eV": {"HSE06": 3.7, "DD-r²SCAN": 4.26, "HISS": 3.94, "r²SCAN": 3.55}, "barrier_rests_on_an_extended_curve_in": "HSE06, DD-r²SCAN, HISS and r²SCAN", "barrier_on_the_curves_eV": {"HSE06": 0.03, "DD-r²SCAN": 0.0, "HISS": 0.04, "r²SCAN": 0.01}, "Marcus's_barrier_eV": {"HSE06": 0.01, "DD-r²SCAN": 0.04, "HISS": 0.0}, "emitted_light_eV": {"DD-r²SCAN": 0.09}, "no_cross_section": "No usable electron–phonon coupling was obtained."}, "hole_capture": {"reaction": "Ba_Hf–Sr_Hf(-1) + h⁺ → Ba_Hf–Sr_Hf(0)", "centre": "attractive", "energy_released_eV": {"HSE06": 2.02, "DD-r²SCAN": 2.32, "HISS": 2.63, "r²SCAN": 1.03}, "barrier_on_the_curves_eV": {"DD-r²SCAN": 0.08}, "Marcus's_barrier_eV": {"HSE06": 0.12, "DD-r²SCAN": 0.1, "HISS": 0.09}, "absorbed_light_that_frees_the_carrier_eV": {"DD-r²SCAN": 6.49}, "no_cross_section": "No usable electron–phonon coupling was obtained."}, "agreement_between_methods": {"the_level_lies": {"in the gap's lower half": "HSE06, DD-r²SCAN, HISS and r²SCAN"}, "the_lower_barrier_on_the_curves_is": {"the electron's": "HSE06, DD-r²SCAN, HISS and r²SCAN"}, "the_electron's_capture_is": {"not inverted": "HSE06, HISS and r²SCAN", "inverted": "DD-r²SCAN"}, "the_hole's_capture_is": {"not inverted": "HSE06, DD-r²SCAN, HISS and r²SCAN"}, "range_of_λ_among_the_hybrids_as_percent_of_its_mean": 14}, "atoms_in_HSE06": {"orbital_that_takes_the_carrier": "By Löwdin's projections at x = 0.5 and one k-point, which can make like atoms differ, it has 43% on O1 (mostly p) and 42% on O3 (mostly p), and 2% on the half of the atoms that is furthest from the defect.", "bonds_and_near_distances_that_change_most_Å_from_0_to_-1": ["O1–O3 1.436 → 2.076", "O10–Sr1 2.807 → 3.285", "O11–Ba1 3.000 → 3.467", "Hf1–O3 2.705 → 2.261", "O1–Ba1 2.705 → 2.476", "O1–Hf3 2.682 → 2.477"], "columns": "atom | place at x = 0, in Å from the defect's middle | move to x = 1, in Å | moments at x = 0 and 1, in μB | Bader charges likewise", "nearest_atoms": ["O1 | 1.37 -1.30 -0.55 | -0.22 0.52 -0.63 | 0.00 0.60 | -0.77 -0.98", "Ba1 | -1.07 -0.34 -1.22 | -0.20 0.12 0.07 | 0.00 0.03 | 1.58 1.56", "Sr1 | 0.62 -0.08 1.33 | 0.25 -0.13 -0.21 | 0.00 0.00 | 1.58 1.58", "O2 | -0.32 2.13 0.63 | -0.03 -0.12 0.03 | 0.00 0.00 | -0.69 -0.69", "O3 | 2.66 -1.41 0.07 | 0.02 -0.24 -0.14 | 0.00 0.30 | -0.73 -1.21", "O4 | -0.27 3.19 1.62 | 0.04 -0.07 -0.03 | 0.00 0.00 | -0.79 -0.79", "Hf1 | 1.44 -2.86 -1.86 | 0.09 0.16 0.15 | 0.00 -0.01 | 2.73 2.74", "Hf2 | -2.22 2.25 1.47 | -0.01 -0.01 0.02 | 0.00 0.00 | 2.70 2.70", "O5 | 1.79 1.27 2.62 | -0.04 -0.04 -0.03 | 0.00 0.00 | -1.39 -1.39", "O6 | -0.35 -2.08 1.72 | 0.00 0.04 -0.03 | 0.00 0.00 | -1.37 -1.38", "O7 | -0.28 1.72 -1.97 | 0.00 0.02 -0.02 | 0.00 0.00 | -1.33 -1.33", "O8 | -2.33 -1.60 -2.75 | 0.01 0.00 -0.01 | 0.00 0.00 | -1.39 -1.39", "O9 | -3.05 1.12 -0.05 | -0.09 0.04 0.02 | 0.00 0.00 | -1.41 -1.41", "O10 | -1.11 1.31 3.06 | -0.06 0.07 0.09 | 0.00 0.00 | -1.40 -1.39", "O11 | 0.49 -1.77 -3.35 | 0.14 -0.15 -0.15 | 0.00 0.02 | -1.39 -1.36", "Hf3 | 3.56 0.09 -1.23 | -0.07 -0.07 0.03 | 0.00 0.00 | 2.77 2.78", "Hf4 | 0.98 4.87 0.95 | 0.01 0.00 0.00 | 0.00 0.00 | 2.77 2.76", "Hf5 | 3.12 -3.01 1.50 | 0.02 0.00 -0.04 | 0.00 0.02 | 2.78 2.77"]}, "curves_in_HSE06": {"columns": "x | Q in u½Å | the cell's energy in eV above its own minimum, of Ba_Hf–Sr_Hf(0) | of Ba_Hf–Sr_Hf(-1). Brackets mark a point that the curve leaves out, as one charge's electrons are changing their state there or before it, and a dash one that wasn't obtained.", "points": ["-0.70 | -5.10 | 2.493 | (6.176)", "-0.50 | -3.58 | 1.364 | (5.047)", "-0.32 | -2.35 | 0.601 | (4.282)", "-0.17 | -1.22 | 0.162 | (3.839)", "0.00 | 0.00 | 0.000 | (3.650)", "0.12 | 0.90 | 0.079 | 3.116", "0.25 | 1.81 | 0.294 | 2.328", "0.38 | 2.71 | 0.609 | 1.598", "0.50 | 3.62 | 0.989 | 0.998", "0.62 | 4.52 | 1.397 | 0.544", "0.75 | 5.43 | 1.792 | 0.234", "0.88 | 6.33 | 2.133 | 0.056", "1.00 | 7.24 | 2.403 | 0.000", "1.19 | 8.65 | (2.734) | 0.128", "1.43 | 10.31 | (3.178) | 0.595", "1.65 | 11.96 | – | 1.428", "1.87 | 13.54 | – | 2.555"]}, "host_crystal": {"primitive_cell_Å": ["5.1136 0.0000 -0.0068", "0.0000 5.1816 0.0000", "-0.8647 0.0000 5.2237"], "supercell_matrix": [[-1, 2, -1], [1, 2, 1], [2, -1, -1]], "nearest_image_Å": 12.4, "means_over_directions_in_r²SCAN": {"optical_permittivity": 4.55, "static_permittivity": 17.6, "mean_longitudinal_optical_phonon_meV": 83}, "masses_of_one_band_and_valley_in_HSE06": {"electron": {"density_of_states": 1.6, "harmonic_mean": 1.3}, "hole": {"density_of_states": 3.1, "harmonic_mean": 2.7}}}, "notes_on_the_results": {"notes_with_values_in_HSE06_unless_they_name_another_method": ["At the other charge's structure Ba_Hf–Sr_Hf(0) has a lower electronic state than the one whose values are given: by 0.54 eV in HSE06 (net spin 2 μB), 0.69 eV in DD-r²SCAN (net spin 2 μB) and 0.80 eV in HISS (net spin 2 μB).", "Ba_Hf–Sr_Hf(-1) is never the lowest charge (a negative U), by at least 0.32 eV: 0 and -2 are equal at 1.70 eV from the valence band's edge.", "In HSE06, DD-r²SCAN, HISS and r²SCAN the carrier changes its orbital on the defect between the minima. The curves keep to one orbital, so barriers beyond that change are less sure.", "In HSE06, DD-r²SCAN, HISS and r²SCAN an atom moves by over 0.6 Å, so one straight vibration describes the change only roughly."]}, "run_times": ["HSE06 relaxation and search for lower electronic states in our DFT code, 3 runs (144 atoms): 28 to 49 s each on one H100.", "HSE06 in our DFT code: both charges' relaxations, the points of both curves, and the searches for lower electronic states (144 atoms): 366 s on one H100.", "HSE06 relaxation of the perfect supercell, and band edges in the primitive cell, in our DFT code (144 atoms): 19 s on one H200.", "HSE06 electron–phonon couplings with the band edges in our DFT code (144 atoms): 83 s on one H100.", "DD-r²SCAN in our DFT code: both charges' relaxations, the points of both curves, and the searches for lower electronic states (144 atoms): 490 s on one H100.", "DD-r²SCAN relaxation of the perfect supercell, and band edges in the primitive cell, in our DFT code (144 atoms): 17 s on one H200.", "HISS in our DFT code: both charges' relaxations, the points of both curves, and the searches for lower electronic states (144 atoms): 462 s on one H100.", "HISS relaxation of the perfect supercell, and band edges in the primitive cell, in our DFT code (144 atoms): 49 s on one H200.", "r²SCAN in our DFT code: both charges' relaxations, the points of both curves, and the searches for lower electronic states (144 atoms): 1,675 s on 32 vCPUs (Intel Xeon 6975P-C).", "r²SCAN relaxation of the perfect supercell, and band edges in the primitive cell, in our DFT code (144 atoms): 20 s on 32 vCPUs (AMD EPYC)."]}